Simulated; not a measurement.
{"formula": "Y2Ga3Si", "space_group": "Pmm2", "property": "electron–phonon coupling and superconductivity", "method": {"name": "Harmonic phonons and their coupling to the electrons by linear response in r²SCAN, without spin–orbit coupling, and then the isotropic Eliashberg equations, with an assumed μ* of 0.13, the conventional value (arXiv:cond-mat/9604124), which we take at the phonons' root mean square energy", "program": "dft", "known_error": "In our tests on 39 superconductors it gave 0.3 to 5.5 times the measured transition temperature, and typically 1.3 times, on 20 its λ was typically 1.5 times the value inferred from experiment, and a few metals that hardly superconduct, or don't, got transitions of up to 12 K."}, "notes": ["The mesh of phonons stands for a supercell 12 Å wide. The electrons' smearing of 0.4 eV, with which the phonons were calculated, can hide a weak charge-density wave. For the sums over the Fermi surface, the phonons and their coupling were interpolated onto a much denser mesh.", "Our own script gets the gap at 0 K, which is Δ and not 2Δ, from the isotropic transition by Mitrović's fit, the coherence length from that gap, and the penetration depth from λ and the plasma energy, as means over directions for a crystal without defects."], "caution": "Some of these results are doubtful; see the notes after them.", "structure": {"cell": {"a": 4.102, "b": 4.13, "c": 7.145}, "sites": [["Y", "1a", 0, 0, 0], ["Y", "1b", 0, 0.5, 0.4901], ["Ga", "1c", 0.5, 0, 0.3286], ["Ga", "1c", 0.5, 0, 0.664], ["Ga", "1d", 0.5, 0.5, 0.829], ["Si", "1d", 0.5, 0.5, 0.1605]], "relaxed_in": "r²SCAN", "starting_structure": "a calculated one from the Alexandria database"}, "values": {"electron_phonon_coupling_lambda": 0.52, "lambda_by_the_element_that_moves": {"Y": 0.14, "Ga": 0.34, "Si": 0.05}, "three_lowest_branches_share_of_lambda_percent": 51, "most_strongly_coupled_share_of_the_zone_that_gives_half_of_lambda_percent": 32, "superconducting_temperature_K": 0.91, "superconducting_temperature_at_other_mu_star_K": {"0.10": 1.5, "0.16": 0.5}, "superconducting_temperature_anisotropic_K": 0.97, "superconducting_temperature_by_mcmillans_formula_K": 1.1, "superconducting_temperature_by_allen_and_dynes_formula_K": 1.1, "superconducting_gap_meV": 0.14, "london_penetration_depth_nm": 59, "coherence_length_nm": 650, "sommerfeld_coefficient_with_phonon_enhancement_mJ_per_K2_per_mol_of_formula_units": 6.5, "states_of_both_spins_at_fermi_level_per_eV_per_atom": 0.3, "plasma_energy_eV": 4.1, "root_mean_square_fermi_speed_1e6_m_per_s": 0.65, "coupling_weighted_logarithmic_mean_phonon_energy_meV": 11, "coupling_weighted_root_mean_square_phonon_energy_meV": 16, "lambda_times_mean_square_phonon_energy_meV2": 130, "phonon_energy_below_which_half_of_lambda_lies_meV": 10, "highest_phonon_energy_meV": 47}, "ground_state": {"method": "r²SCAN", "program": "dft", "energy_above_hull_meV_per_atom": 0, "magnetic_order": "none"}, "notes_on_the_results": {"notes": ["The anisotropic transition temperature is from equations that let the gap vary over the Fermi surface, and follow the density of states away from the Fermi level. At a quarter of that temperature, the middle 90% of the states at the Fermi level have gaps of 0.123 to 0.177 meV, a spread of 37% of their mean. With a transition under 1 K, that spread is unsure, and isn't among the values.", "With an eighth of the points on the mesh for the Fermi surface, λ comes out within 1%, and the transition within 0.1 K. The full mesh's density of states is within 3% of the converged one. The phonons' own mesh wasn't refined. At q = (0, 0.5, 0), q = (0, 0.5, 0.5), q = (0.5, 0, 0), q = (0.5, 0, 0.5), q = (0.5, 0.5, 0) and q = (0.5, 0.5, 0.5) in the reciprocal axes of the cell that is given, where a distortion would double the primitive cell, the phonons are merely interpolated, so an instability there could be missed."]}, "run_times": {"this_property": ["r²SCAN single point, 2 runs (6 atoms): 10 s (72 k-points) and 24 s (720 k-points) on 4 vCPUs (Intel Xeon).", "r²SCAN relaxation (6 atoms, 300 k-points, 4 steps): 30 s on 4 vCPUs (Intel Xeon).", "r²SCAN DFPT electron–phonon coupling with its ground state, Boltzmann resistivity and Eliashberg equations (6 atoms, 486 k-points, 18-point q-mesh, 9,216-point fine k- and q-mesh): 11 min on 60 vCPUs (Intel Xeon).", "Together these used 11 vCPU-hours."]}}